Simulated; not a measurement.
{"subject": "Segregation of Ru to the coincidence interface of Rh(111) with Si-terminated 3C-SiC(111)", "series": ["Guests at the coincidence interface of Rh(111) with Si-terminated 3C-SiC(111), in which the guest changes", "Ru at the interfaces of Rh (fcc), in which the other material or the faces that meet changes"], "method": "Plane-wave PAW r²SCAN, at a cutoff of 450 eV, with no spin–orbit coupling, zero-point energy or entropy. The periodic cell has 156 sites and one guest for every 0.75 nm² of the interface, 9.3 Å from its images. Its size is fixed, and its second interface, whose atoms are held, is 15.2 Å away across the Rh. The learned potential PET-MAD proposed forms at the interface from 19 starts. r²SCAN relaxed 4 of those forms, mostly the likeliest to be lowest. The perfect crystal, in a cell of 108 sites, was searched likewise. The starts had the guest both on sites and in holes, and an atom that it replaces goes to the perfect crystal. A guest beside a vacancy wasn't tried, and a large one may lie lower there. Nor was it tried on the sites of the SiC or inside that, where it may lie lower. Relaxations ran to 0.015 eV/Å, looser than the program's default, on 6 k-points with a Gaussian smearing of 0.25 eV. Each energy is a single point on 33 k-points, at a smearing of 0.15 eV, with a search for lower electronic states, extrapolated to no smearing. In those the program solves a few k-points and interpolates to the rest, which isn't its default, and the search's trials take a coarser mesh. The other cells' meshes are about as dense. The other methods are such single points on r²SCAN's lowest structures, scaled to their own volume of Rh: PBEsol (390 eV, lengths × 0.9943) and RPBE (390 eV, lengths × 1.0142). Neighbours are an element's atoms up to 1.25 times as far as its nearest. A segregation energy is a form's energy less that of the guest's lowest form in the perfect crystal, so a negative one means that the interface binds it. Whether the guest would dissolve or precipitate isn't tested.", "known_errors": "In our tests on 6 cases at interfaces, twice the area moved the lowest segregation energy by 0.04 eV on average (8% of the mean size, and at most 0.11 eV), and the change in the work of separation by 0.07 eV on average (8% of the mean size, and at most 0.18 eV). Harder searches on other potentials found a form over 0.05 eV lower, in the bulk or at the interface, in none of 20 random cases, and on the faces in 4 of 20. None of those tests had a compound wire or SiO2. ", "lab_check": "Too few measurements could be compared to pass or fail our segregation energies at interfaces. Against the only one, a loosely measured enthalpy at Al's interface with Al₂O₃, r²SCAN bound the guest too weakly, by 57% of the measured size.", "clean_interface": {"method": "r²SCAN", "surface_cells_of_wire_and_partner": [4, 3], "angle_between_their_shortest_lattice_vectors_deg": 30.0, "wire_strain_percent": 0, "partner_principal_strains_percent": [0.7, 0.7], "wire_thickness_A": 15.2, "partner_thickness_A": 10.2, "wire_atoms_in_a_full_layer": 12, "wire_atoms_added_at_the_interface": 0, "wires_outer_layers": [{"atoms": 12, "spacing_from_the_partners_first_layer_A": 2.18}], "pairs_across_the_interface": {"Rh-C": {"shortest_A": 2.6, "within_2.62_A": {"pairs_per_nm2": 4.0, "mean_A": 2.6}}, "Rh-Si": {"shortest_A": 2.37, "within_3.04_A": {"pairs_per_nm2": 24.0, "mean_A": 2.56}}}, "work_of_separation_J_m2": 4.39, "work_of_parting_one_layer_within_the_wire_J_m2": 3.78, "found_by": "learned potentials' searches over translations and the number of the wire's atoms, with the lowest forms relaxed in r²SCAN. The orientation and termination were chosen, and the interface was kept sharp."}, "in_the_perfect_crystal": [{"form": "in place of Rh", "r²SCAN": {"site_without_the_guest": {"neighbours": "12 Rh at a mean 2.69 Å", "Voronoi_volume_A3": 13.7}, "guest_to_neighbours_A": {"Rh": [2.67, 2.67, 2.67, 2.67, 2.67, 2.67, 2.67, 2.67, 2.67, 2.67, 2.67, 2.67]}, "guest_Voronoi_volume_A3": 13.5, "largest_move_of_the_host_A": 0.01, "guest_Bader_charge_e": 0.25, "guest_Hirshfeld_moment_muB": 0.0}, "PBEsol": {"guest_Hirshfeld_moment_muB": 0.0}, "RPBE": {"guest_Hirshfeld_moment_muB": 0.0}}], "at_the_interface": [{"form": "in place of Rh, 3.3 Å from the plane", "such_places_per_nm2": 11.99, "r²SCAN": {"site_without_the_guest": {"neighbours": "12 Rh at a mean 2.69 Å", "Voronoi_volume_A3": 13.8}, "guest_to_neighbours_A": {"Rh": [2.64, 2.64, 2.65, 2.66, 2.67, 2.67, 2.67, 2.68, 2.69, 2.7, 2.7, 2.73]}, "guest_Voronoi_volume_A3": 13.6, "largest_move_of_the_host_A": 0.06, "guest_Bader_charge_e": 0.25, "guest_Hirshfeld_moment_muB": 0.0, "segregation_energy_eV": 0.0}, "PBEsol": {"guest_Hirshfeld_moment_muB": 0.0}, "RPBE": {"guest_Hirshfeld_moment_muB": 0.0}}, {"form": "in place of Rh, 3.3 Å from the plane (the tightest site)", "such_places_per_nm2": 4.0, "r²SCAN": {"site_without_the_guest": {"neighbours": "12 Rh at a mean 2.68 Å", "Voronoi_volume_A3": 13.6}, "guest_to_neighbours_A": {"Rh": [2.65, 2.65, 2.65, 2.66, 2.67, 2.67, 2.68, 2.68, 2.68, 2.68, 2.68, 2.68]}, "guest_Voronoi_volume_A3": 13.5, "largest_move_of_the_host_A": 0.03, "guest_Bader_charge_e": 0.25, "guest_Hirshfeld_moment_muB": 0.0, "segregation_energy_eV": 0.02}}, {"form": "in place of Rh, 1.0 Å from the plane", "such_places_per_nm2": 4.0, "r²SCAN": {"site_without_the_guest": {"neighbours": "1 C at a mean 2.60 Å, 9 Rh at a mean 2.72 Å and 3 Si at a mean 2.76 Å", "Voronoi_volume_A3": 14.1}, "guest_to_neighbours_A": {"C": [2.63], "Rh": [2.66, 2.66, 2.66, 2.7, 2.7, 2.7, 2.72, 2.72, 2.72], "Si": [2.81, 2.81, 2.82]}, "guest_Voronoi_volume_A3": 14.0, "largest_move_of_the_host_A": 0.03, "guest_Bader_charge_e": 0.18, "guest_Hirshfeld_moment_muB": 0.0, "segregation_energy_eV": 0.18}}, {"form": "in place of Rh, 1.1 Å from the plane (the roomiest site)", "such_places_per_nm2": 11.99, "r²SCAN": {"site_without_the_guest": {"neighbours": "1 Si at a mean 2.37 Å and 9 Rh at a mean 2.68 Å", "Voronoi_volume_A3": 14.1}, "guest_to_neighbours_A": {"Si": [2.44], "Rh": [2.57, 2.61, 2.61, 2.66, 2.66, 2.66, 2.69, 2.7, 2.7]}, "guest_Voronoi_volume_A3": 13.9, "largest_move_of_the_host_A": 0.03, "guest_Bader_charge_e": -0.04, "guest_Hirshfeld_moment_muB": 0.0, "segregation_energy_eV": 0.41}}], "lowest_form": {"segregation_energy_eV": {"r²SCAN": 0.0, "PBEsol": 0.0, "RPBE": 0.0}, "agreement": "In r²SCAN, PBEsol and RPBE the value is within 0.05 eV of zero."}, "cohesion": {"method": "The cell is parted between its two materials by 13 Å of vacuum, with a dipole correction, and relaxed. The change in the work of separation is the guest's energy on the faces less that in its lowest form at the interface (Rice and Wang's measure), so a positive one strengthens it and a negative one embrittles it. This is ideal brittle parting, with no plasticity, and it matters only as far as the guest gathers there. r²SCAN relaxed 4 of the potential's forms on the faces. The two materials stay joined at the cell's second interface.", "lab_check": "This sort missed its lab check, of the sign of a guest's effect on adhesion. With the guest in the lowest form that counted on either face, r²SCAN (in some cases r²SCAN+rVV10) had the right sign in 12 of 13 cases where it lowers a measured adhesion, and in 6 of 11 where it raises one (3 of 11 before we found values on oxides' faces unsound, and stopped counting them). With the guest kept on the wire's face those were 9 of 13 and 9 of 11. Most of the measurements are loose, and a bare face can be far more reactive than a real one.", "doubts": ["Some of these results are doubtful; see the notes after them."], "with_the_guest_on_the_face_of_the_wire": {"form": "in place of Rh, 2.1 Å beneath the outermost plane of the face of Rh", "r²SCAN": {"site_without_the_guest": {"neighbours": "12 Rh at a mean 2.68 Å", "Voronoi_volume_A3": 13.5}, "guest_to_neighbours_A": {"Rh": [2.62, 2.62, 2.62, 2.67, 2.67, 2.67, 2.67, 2.68, 2.68, 2.68, 2.68, 2.68]}, "guest_Voronoi_volume_A3": 13.3, "largest_move_of_the_host_A": 0.03, "guest_Bader_charge_e": 0.3, "guest_Hirshfeld_moment_muB": 0.05, "change_in_work_function_eV": -0.02, "segregation_energy_eV": -0.1}, "PBEsol": {"guest_Hirshfeld_moment_muB": 0.0}, "RPBE": {"guest_Hirshfeld_moment_muB": 0.0}, "change_in_work_of_separation_eV_per_guest": {"r²SCAN": -0.1, "PBEsol": -0.11, "RPBE": -0.1}, "at_this_coverage": {"r²SCAN": {"J_m2": -0.02, "percent_of_the_clean_work": -0.5}}, "agreement": "The methods agree on the sign. In r²SCAN, PBEsol and RPBE it lowers the work of separation of the interface. They span 0.01 eV, or 9% of the largest."}, "with_the_guest_on_the_face_of_the_other_material": {"form": "added, 1.5 Å beyond the outermost plane of the face of SiC", "r²SCAN": {"guest_to_neighbours_A": {"C": [2.25], "Si": [2.32, 2.32, 2.32]}, "largest_move_of_the_host_A": 0.16, "guest_Bader_charge_e": -0.84, "guest_Hirshfeld_moment_muB": 0.64, "change_in_work_function_eV": -0.73}, "PBEsol": {"guest_Hirshfeld_moment_muB": 0.54}, "RPBE": {"guest_Hirshfeld_moment_muB": 0.57}, "at_this_coverage": {"r²SCAN": {"J_m2": 0.02, "percent_of_the_clean_work": 0.4}}}, "notes_on_the_results": {"doubts": ["In r²SCAN, PBEsol and RPBE, on the faces, the cell without the guest is magnetic, and the guest can change its moments.", "The clean Rh parts more easily within itself, so this isn't where the joint would break, and its own atoms may also gain by staying on the other face."]}}, "structure": {"about": "The lowest form at the interface, relaxed in r²SCAN, in Å, from the guest outwards. The interface is normal to z.", "cell": [[8.062, 4.654, 0.0], [-8.062, 4.654, 0.0], [0.0, 0.0, 25.422]], "atoms": "Ru 0.00 0.00 0.00; Rh -0.01 1.53 2.15; Rh 2.64 -0.02 -0.01; Rh 1.31 -2.31 -0.01; Rh 1.32 2.31 -0.04; Rh 1.32 0.76 -2.19; Rh -1.39 -0.79 2.14; Rh -1.36 0.77 -2.17; Rh -0.02 -1.54 -2.19; Rh -1.36 -2.32 -0.04; Rh -1.37 2.33 -0.01; Rh -2.70 -0.02 -0.01; Rh 1.31 -0.77 2.27; Rh -0.02 -3.09 2.16; Rh 2.67 1.57 2.16; Rh 2.66 -1.56 -2.21; Rh -2.71 1.57 2.16; Rh -0.03 3.10 -2.21; Rh -2.72 -1.56 -2.21; Si 0.41 0.81 4.37; Rh 3.98 -0.78 2.16; Rh 1.30 3.87 2.15; Rh 4.01 0.77 -2.18; Rh 4.00 2.34 -0.01; Rh -0.03 4.64 -0.01; Rh 4.01 -2.33 -0.04; Rh 2.66 3.11 -2.20; Rh 1.32 -3.88 -2.18; Rh 1.32 -0.78 -4.39; Rh -0.02 1.55 -4.39; Rh -1.36 -0.78 -4.39; Rh -4.04 0.77 -2.21; Rh -4.05 -0.78 2.33; Si -2.20 -0.78 4.38; Si 0.41 -2.38 4.37; C 1.33 -0.79 4.92; C -1.36 0.77 5.07; Rh 5.37 -0.01 0.00; Rh 2.67 1.54 -4.40; Rh -5.38 0.00 0.00; Rh -0.02 -3.12 -4.40; Rh -2.71 1.54 -4.40; Si -2.28 2.27 4.38; Si 3.18 -0.78 4.38; C 1.33 2.32 5.07; C -1.36 -2.33 5.07; Si 3.09 2.27 4.38; Si 0.49 3.87 4.37; Rh 5.36 1.53 2.16; Rh 5.35 -1.55 -2.20; Rh -5.39 1.54 2.16; Rh 4.01 -0.78 -4.40; Rh 1.33 3.87 -4.39; Rh 2.66 -3.11 -4.40; Rh -4.05 -0.78 -4.39; C -4.05 -0.78 4.92; C 4.02 0.77 5.07; Rh -0.02 -0.01 -6.60; Si -4.97 0.82 4.37; C -4.04 2.32 5.08; Si 1.33 -0.79 6.89; Rh 1.33 2.32 -6.57; Rh 5.35 1.55 -4.40; Rh 6.71 0.77 -2.21; Rh -1.36 -2.33 -6.57; Si -1.36 0.77 6.94; Rh 2.67 0.00 -6.60; Rh 6.69 -0.77 2.31; Rh 1.33 -2.34 -6.60; Rh -1.36 2.32 -6.60; Rh -2.70 -0.01 -6.60; Si 5.78 0.82 4.37; Si 1.33 2.32 6.94; Si -1.36 -2.33 6.94; C -0.45 -0.78 7.54; C 2.22 0.76 7.54; C -0.47 2.33 7.54; Si -4.05 -0.78 6.89; Rh 4.01 -2.33 -6.57; Rh 6.70 -0.78 -4.40; Si 4.02 0.77 6.94; Rh 4.01 2.32 -6.60; C 2.22 -2.33 7.54; C -3.15 0.76 7.54; C 6.70 -0.78 4.92; Si -4.04 2.32 6.94; C -6.73 0.77 5.07; C -3.16 -2.32 7.54; C -0.47 -3.90 7.54; Rh 5.35 -0.01 -6.60; Rh -5.39 -0.01 -6.60; Rh 1.32 0.78 -8.77; Rh -0.03 -1.57 -8.77; Rh -1.36 0.77 -8.83; C 4.93 -0.78 7.54; Rh 0.00 3.09 -8.77; Rh 2.69 -1.56 -8.77; Rh -2.69 -1.56 -8.77; Si -0.45 -0.78 9.43; C -5.82 -0.78 7.54; Si 6.70 -0.78 6.89; Rh 2.66 3.09 -8.77; Rh -2.71 3.09 -8.77; Rh -4.05 0.78 -8.77; Si -6.73 0.77 6.94; Si 2.22 0.76 9.43; Si -0.47 2.33 9.43; Rh 4.01 0.77 -8.83; Rh 1.33 -3.89 -8.83; Si 2.22 -2.33 9.43; Si -3.15 0.76 9.43; C 0.43 0.78 10.05; Si -3.15 -2.33 9.43; Si -0.47 -3.89 9.43; C -2.24 -0.79 10.05; C 0.43 -2.35 10.05; Rh 8.04 -0.01 -6.60; C -2.26 2.31 10.05; C 3.14 -0.79 10.05; Si 4.92 -0.78 9.43; C 3.11 2.31 10.05; C 0.45 3.87 10.05; Rh 1.33 -0.78 -10.92; Rh 6.70 0.78 -8.77; Rh -0.02 1.53 -10.99; Rh -1.37 -0.77 -10.99; Si -5.83 -0.78 9.43; C -4.95 0.78 10.05; Rh -2.69 1.54 -10.99; Rh 2.69 1.54 -10.99; Rh 0.00 -3.11 -10.99; C 5.80 0.78 10.05; Rh -1.36 3.87 -10.92; Rh -4.04 -0.78 -10.92; Rh 4.01 -0.77 -10.99; Rh 1.32 3.88 -10.99; Si 0.44 0.76 11.95; Si 0.43 -2.33 11.95; Si -2.26 -0.79 11.95; Rh 5.35 1.53 -10.99; Rh -5.39 1.53 -10.99; Si 3.12 -0.79 11.95; Si -2.25 2.32 11.95; C 1.33 -0.78 12.44; Si 0.43 3.87 11.95; Si 3.12 2.32 11.95; C -1.36 0.77 12.58; C 1.33 2.32 12.59; C -1.36 -2.34 12.59; Si -4.94 0.76 11.95; C -1.36 3.87 12.44; C -4.04 -0.78 12.44; C 4.02 0.77 12.58; Si 5.81 0.76 11.95; C -4.05 2.32 12.59; C -6.73 0.77 12.58"}, "run_times": ["relaxations with the learned potential PET-MAD, which propose the guest's sites, 3 runs (108 to 156 atoms): 146 to 231 s each on 16 vCPUs (AMD EPYC, Intel Xeon).", "r²SCAN relaxation, 10 runs (108 to 156 atoms): 100 to 595 s each on 8 vCPUs (AMD EPYC, Intel Xeon).", "r²SCAN single point, with a search for lower electronic states, in the DFT code, 3 runs (108 to 156 atoms): 33 to 193 s each on one H200.", "PBEsol stresses of the perfect crystal, for its lattice, in the DFT code (1 atoms): 6 s on 16 vCPUs (AMD EPYC).", "PBEsol single point, with a search for lower electronic states, in the DFT code, 2 runs (108 to 156 atoms): 246 to 280 s each on 16 vCPUs (AMD EPYC, AMD EPYC 9755).", "PBEsol single point, with a search for lower electronic states, in the DFT code, 3 runs (108 to 156 atoms): 22 to 37 s each on one H200.", "RPBE stresses of the perfect crystal, for its lattice, in the DFT code (1 atoms): 5 s on 16 vCPUs (AMD EPYC).", "RPBE single point, with a search for lower electronic states, in the DFT code, 2 runs (108 to 156 atoms): 263 to 1,110 s each on 16 vCPUs (AMD EPYC, Intel Xeon).", "RPBE single point, with a search for lower electronic states, in the DFT code, 3 runs (108 to 156 atoms): 19 to 42 s each on one H200.", "r²SCAN single point, with a search for lower electronic states, in the DFT code, 5 runs (156 atoms): 1,013 to 2,071 s each on 16 vCPUs (AMD EPYC, Intel Xeon).", "r²SCAN relaxation (156 atoms): 37 s on one H200.", "r²SCAN relaxation, 3 runs (156 to 157 atoms): 1,085 to 2,254 s each on 16 vCPUs (Intel Xeon).", "r²SCAN relaxation, 3 runs (156 to 157 atoms): 27 to 60 s each on one H100.", "r²SCAN single point, with a search for lower electronic states, in the DFT code, 3 runs (156 to 157 atoms): 65 to 220 s each on one H100.", "PBEsol single point, with a search for lower electronic states, in the DFT code, 2 runs (156 to 157 atoms): 35 to 58 s each on one H100.", "RPBE single point, with a search for lower electronic states, in the DFT code, 2 runs (156 to 157 atoms): 46 to 78 s each on one H100."]}